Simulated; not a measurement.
{"series": "A molecule breaks one of a surface atom's bonds (the etchant: F₂; the proton's relay: none; the surface: Si(110), with one H on each top Si atom; the site: 1; the bond: to *Si (a back bond); the atom's bonds to the solid: 3)", "what_changes": "the atom's end groups", "about": "These values are gathered from the members' own records, and the series may have further members that aren't given here. A pair of members is compared in the methods that have both. The methods disagree on it if two put it in opposite orders, each by more than any stated margin, and it's otherwise too close to tell if one is within that margin. Signs are counted likewise. A percentage is null where the mean size is within the margin. Agreement between methods doesn't show that they're right.", "quantities": [{"quantity": "the reaction energy, in eV", "methods_and_checks": ["Plane-wave PAW DFT on slabs in VASP 6.6.1, with no zero-point terms. A learned potential proposed the structures, r²SCAN+rVV10 converged them, and any other method is a single point on those. Where 17 saddles from the same search were set against experiments, mostly for small molecules on silicon and metals, r²SCAN+rVV10's energy from the gas was off by 0.38 eV on average (70% of their mean size), and too low in 16. Against seven measured activation energies of eliminations from silanes, halodisilanes and germanes in the gas, r²SCAN+rVV10 with zero-point terms was off by 0.18 eV on average (8%), and missed our mark on the changes between like reactions (0.28 eV off, or about 100% of their mean size). On those molecules ωB97M-V (7%) and CCSD(T) (5%) met our marks. The highest step of one atom's removal didn't predict the measured activation energies of eight whole etches of Si and SiO₂, and missed our mark. Three of those, all by halogens or their atoms, had a stage for which no path to a stable product was found, and the other five were off by 0.8 eV on average (about 80%). These checks, and any counts of repeated searches, are from calculations in our DFT code, another code. The quickest 26 of 28 steps that were searched afresh in both codes had the same sort of outcome, though in one a search found only a part of the path. Their r²SCAN+rVV10 barriers and other energies differed by a mean 0.018 eV (under 2%), and by at most 0.05 eV but for two reaction energies (0.13 and 0.28 eV), whose searches probably found different products. The other 2 weren't compared. RPBE has no dispersion term, so can put a state that dispersion binds, as it does a large adsorbed molecule, far too high. The methods' agreement is therefore also counted without it."], "members": [{"member": "F", "note": "Its own record lists a doubt. A search for the etchant's first reaction there has a record of its own. In the surface after the step F86 lies 2.0 Å under Si49, where it may not get directly from the gas.", "r²SCAN+rVV10": -7.6, "HSE06-D3(BJ)": -7.32, "rev-vdW-DF2": -7.2, "RPBE": -6.75}, {"member": "H", "note": "Its own record lists a doubt. A search for the etchant's first reaction there has a record of its own. In the surface after the step F86 lies 2.0 Å under Si49, where it may not get directly from the gas.", "r²SCAN+rVV10": -7.2, "HSE06-D3(BJ)": -6.91, "rev-vdW-DF2": -6.85, "RPBE": -6.41}], "agreement": {"margin": 0.03, "all methods but RPBE": {"on_each_member's_sign": {"agree": 2, "disagree": 0}, "on_each_pair's_order": {"agree": 1, "disagree": 0}}, "all methods": {"on_each_member's_sign": {"agree": 2, "disagree": 0}, "on_each_pair's_order": {"agree": 1, "disagree": 0}}, "HSE06-D3(BJ) against r²SCAN+rVV10": {"on_each_member's_sign": {"agree": 2, "disagree": 0}, "on_each_pair's_order": {"agree": 1, "disagree": 0}, "mean_difference": 0.285, "mean_absolute_difference_as_percent_of_the_mean_size": 3.9, "mean_absolute_difference_in_changes_between_members_as_percent_of_their_mean_size": 2.5}, "rev-vdW-DF2 against r²SCAN+rVV10": {"on_each_member's_sign": {"agree": 2, "disagree": 0}, "on_each_pair's_order": {"agree": 1, "disagree": 0}, "mean_difference": 0.375, "mean_absolute_difference_as_percent_of_the_mean_size": 5.1, "mean_absolute_difference_in_changes_between_members_as_percent_of_their_mean_size": 12.5}, "RPBE against r²SCAN+rVV10": {"on_each_member's_sign": {"agree": 2, "disagree": 0}, "on_each_pair's_order": {"agree": 1, "disagree": 0}, "mean_difference": 0.82, "mean_absolute_difference_as_percent_of_the_mean_size": 11.1, "mean_absolute_difference_in_changes_between_members_as_percent_of_their_mean_size": 15.0}}}]}